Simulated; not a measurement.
{"material": "ZnO with Ce on 2.08% of the cation sites and compensating vacancies on 2.08% of the cation sites, stress-free", "series": ["ZnO with 1 X on cation sites and 1 cation vacancy, in a cell of 48 formula units, stress-free: the element X changes", "ZnO with n Ce on cation sites and n cation vacancies, in a cell of 48 formula units, stress-free: the number n changes"], "method": "Plane-wave PAW DFT in our DFT code, with static nuclei, in a neutral periodic cell of 48 formula units, Zn46CeO48. Structures were searched with the learned potential PET-MAD, which also proposed the steps, and relaxed on r²SCAN+rVV10's forces at the k-point (¼, ¼, ¼). Values in r²SCAN, PBEsol and LDA are each relaxed again in that functional, on its own lattice, and HSE06's are single points on the r²SCAN+rVV10 structures. Energies, gaps and charges are taken on four k-points that include Γ, after a search for lower electronic states, which also tries spin in the main method, and in the others if the gap is narrow. A gap is between the last filled and the first empty level there, a defect's included. The smooth cutoff is centred at 570 eV, or 510 eV in HSE06. The cell's size and c/a are free, and it keeps its hexagonal or cubic shape. The cations are in one fixed quasi-random arrangement. Coordinations are Hoppe's effective ones, with their weighted bond lengths. PET-MAD tried each compensating vacancy or guest anion on each site in turn, separately in each stress-free phase. The layered structure is the wurtzite's own cell, relaxed with each column's mean buckling held at zero, so it needn't be a minimum. Rock salt and zinc blende have a quasi-random arrangement of their own. Two cells' levels are lined up by the mean electrostatic potential at their O atoms. There is no vibrational, surface or interface energy.", "known_errors": ["The checks against measurements give mean differences, for r²SCAN+rVV10 unless another method is named. Our marks were set beforehand. A value's is in brackets, and changes between compositions or stresses have to be within 50% of their size, with 80% going the right way.", "The lattice constant a, against AlScN and GaScN films: 0.8% off on 13 values (mark 1%); the changes are 31% off; 9 of 9 go the right way. This met our marks.", "The ratio c/a, against AlScN, AlBN, GaScN and ZnMgO films: 0.9% off on 20 values (mark 1.5%); the changes are 33% off; 12 of 12 go the right way. This met our marks.", "The HSE06 gap, against AlScN, AlBN, AlYN and ZnMgO films: 12% off on 13 values (mark 10%); the changes are 39% off; 7 of 8 go the right way. This missed our marks.", "The dopant's share past which rock salt is lower than wurtzite, against where it first appears in films: 33% off on 4 values (mark 25%). This missed our marks. It's 49% against 35 to 40% in AlScN, 37% against 58% in ZnMgO, and 19% against 30% in AlCrN.", "Other dopants weren't checked, nor the effects of vacancies or strain.", "VASP's r²SCAN+rVV10 differs by 1% on 7 energies (of 339 meV per formula unit on average).", "In undoped crystals, on 33 energies (of 350 meV per formula unit on average), the differences from the RPA are 3% for r²SCAN+rVV10, 5% for r²SCAN, 9% for PBEsol, 6% for LDA and 4% for HSE06.", "A doped cell's stress-free phases are searched twice, the second time harder. So a lower form may remain.", "Another quasi-random arrangement of the dopants changed 36 energies between phases by 5% on average, and 27 meV per formula unit at most."], "energy_over_the_wurtzite_phase_meV_per_formula_unit": {"layered hexagonal (held flat)": {"r²SCAN+rVV10": 110.1, "r²SCAN": 117.7, "PBEsol": 118.6, "LDA": 125.4, "HSE06": 134.5, "methods_agree_on_the_sign": "yes"}, "rock salt": {"r²SCAN+rVV10": 128.4, "r²SCAN": 179.3, "PBEsol": 193.4, "LDA": 185.6, "HSE06": 231.0, "methods_agree_on_the_sign": "yes"}, "zinc blende": {"r²SCAN+rVV10": 17.0, "r²SCAN": 17.7, "PBEsol": 14.5, "LDA": 13.7, "HSE06": 22.5, "methods_agree_on_the_sign": "yes"}}, "lowest_of_these": {"r²SCAN+rVV10": "wurtzite", "r²SCAN": "wurtzite", "PBEsol": "wurtzite", "LDA": "wurtzite", "HSE06": "wurtzite"}, "changes": {"from": "ZnO, stress-free", "the layered hexagonal (held flat) phase's energy over the wurtzite phase's, in meV per formula unit": {"r²SCAN+rVV10": 2.5, "r²SCAN": -1.1, "PBEsol": -3.1, "LDA": 1.0, "HSE06": 3.3, "methods_agree_on_the_sign": "no"}, "the rock salt phase's energy over the wurtzite phase's, in meV per formula unit": {"r²SCAN+rVV10": -23.3, "r²SCAN": -26.6, "PBEsol": -30.8, "LDA": -31.1, "HSE06": -32.4, "methods_agree_on_the_sign": "yes"}, "the zinc blende phase's energy over the wurtzite phase's, in meV per formula unit": {"r²SCAN+rVV10": -0.4, "r²SCAN": -0.3, "PBEsol": 0.5, "LDA": 0.5, "HSE06": -0.4, "methods_agree_on_the_sign": "too close to tell"}, "the wurtzite phase's gap, in eV": {"r²SCAN+rVV10": 0.0, "r²SCAN": -0.06, "PBEsol": 0.06, "LDA": 0.06, "HSE06": -0.01, "methods_agree_on_the_sign": "no"}, "the wurtzite phase's last filled and first empty levels, in eV": {"HSE06": [0.09, 0.08]}}, "phases": {"wurtzite": {"search": "PET-MAD relaxed 91 starts, of which 91 kept this phase, and r²SCAN+rVV10 refined 9.", "r²SCAN+rVV10": {"a_A": 3.219, "c_A": 5.22, "c_over_a": 1.622, "mean_u": 0.3761, "least_and_most_buckling_of_a_column_A": [0.63, 0.72], "volume_per_cation_site_A3": 23.43, "by_element": {"Zn": {"coordination": 4.0, "bond_A": 1.966, "bader_charge_e": 1.29}, "Ce": {"coordination": 4.4, "bond_A": 2.204, "bader_charge_e": 2.34}, "O": {"coordination": 3.9, "bond_A": 1.969, "bader_charge_e": -1.28}}}, "r²SCAN": {"a_A": 3.231, "c_A": 5.236}, "PBEsol": {"a_A": 3.225, "c_A": 5.236}, "LDA": {"a_A": 3.182, "c_A": 5.175}, "gap_eV": {"r²SCAN+rVV10": 1.21, "r²SCAN": 1.2, "PBEsol": 0.78, "LDA": 0.87, "HSE06": 2.56}, "lowest_sites_found": [{"what": "cation vacancy", "bonded_sites": ["O", "O", "O", "O"], "nearest_dopant_A": 3.2}]}, "layered hexagonal (held flat)": {"r²SCAN+rVV10": {"a_A": 3.41, "c_A": 4.455, "c_over_a": 1.307, "mean_u": 0.5, "least_and_most_buckling_of_a_column_A": [0.0, 0.0], "volume_per_cation_site_A3": 22.43, "by_element": {"Zn": {"coordination": 4.4, "bond_A": 2.02, "bader_charge_e": 1.31}, "Ce": {"coordination": 3.9, "bond_A": 2.166, "bader_charge_e": 2.29}, "O": {"coordination": 4.3, "bond_A": 2.023, "bader_charge_e": -1.3}}}, "r²SCAN": {"a_A": 3.428, "c_A": 4.502}, "PBEsol": {"a_A": 3.42, "c_A": 4.512}, "LDA": {"a_A": 3.369, "c_A": 4.434}, "gap_eV": {"r²SCAN+rVV10": 1.42, "r²SCAN": 1.24, "PBEsol": 0.73, "LDA": 1.06, "HSE06": 2.69}, "last_filled_and_first_empty_levels'_shifts_from_the_wurtzite_phase_eV": {"HSE06": [-0.09, 0.04]}}, "rock salt": {"search": "PET-MAD relaxed 91 starts, of which 91 kept this phase, and r²SCAN+rVV10 refined 5.", "r²SCAN+rVV10": {"a_A": 4.271, "volume_per_cation_site_A3": 19.48, "by_element": {"Zn": {"coordination": 5.9, "bond_A": 2.126, "bader_charge_e": 1.33}, "Ce": {"coordination": 5.9, "bond_A": 2.225, "bader_charge_e": 2.28}, "O": {"coordination": 5.8, "bond_A": 2.129, "bader_charge_e": -1.33}}}, "r²SCAN": {"a_A": 4.284}, "PBEsol": {"a_A": 4.281}, "LDA": {"a_A": 4.229}, "gap_eV": {"r²SCAN+rVV10": 1.54, "r²SCAN": 1.54, "PBEsol": 0.97, "LDA": 1.19, "HSE06": 2.86}, "last_filled_and_first_empty_levels'_shifts_from_the_wurtzite_phase_eV": {"HSE06": [-0.06, 0.24]}, "lowest_sites_found": [{"what": "cation vacancy", "bonded_sites": ["O", "O", "O", "O", "O", "O"], "nearest_dopant_A": 3.0}]}, "zinc blende": {"search": "PET-MAD relaxed 91 starts, of which 91 kept this phase, and r²SCAN+rVV10 refined 4.", "r²SCAN+rVV10": {"a_A": 4.54, "volume_per_cation_site_A3": 23.39, "by_element": {"Zn": {"coordination": 4.0, "bond_A": 1.965, "bader_charge_e": 1.28}, "Ce": {"coordination": 4.4, "bond_A": 2.209, "bader_charge_e": 2.35}, "O": {"coordination": 3.9, "bond_A": 1.968, "bader_charge_e": -1.28}}}, "r²SCAN": {"a_A": 4.555}, "PBEsol": {"a_A": 4.549}, "LDA": {"a_A": 4.492}, "gap_eV": {"r²SCAN+rVV10": 1.24, "r²SCAN": 1.23, "PBEsol": 0.76, "LDA": 0.85, "HSE06": 2.54}, "last_filled_and_first_empty_levels'_shifts_from_the_wurtzite_phase_eV": {"HSE06": [-0.06, -0.09]}, "lowest_sites_found": [{"what": "cation vacancy", "bonded_sites": ["O", "O", "O", "O"], "nearest_dopant_A": 3.2}]}}, "r²SCAN+rVV10_structure_of_the_wurtzite_phase": {"cell_A": [[9.658, 0.0, 0.0], [0.0, 11.152, 0.0], [0.0, 0.0, 10.44]], "fractional_positions": {"Zn": "0.9989 0.9973 0.0040; 0.1679 0.2508 0.0005; 0.0074 0.1640 0.2540; 0.1711 0.4131 0.2567; 0.9619 0.9830 0.4963; 0.0053 0.1639 0.7529; 0.1725 0.4047 0.7354; 0.0069 0.4961 0.9965; 0.1677 0.7450 0.0021; 0.0000 0.6623 0.2500; 0.1634 0.9134 0.2514; 0.0091 0.4964 0.4970; 0.1672 0.7496 0.4980; 0.0028 0.6613 0.7474; 0.1655 0.9084 0.7571; 0.3342 0.9941 0.0024; 0.5148 0.2532 0.0000; 0.3444 0.1702 0.2306; 0.5044 0.4190 0.2493; 0.5235 0.2588 0.4995; 0.3515 0.1714 0.7740; 0.5064 0.4178 0.7470; 0.3347 0.4964 0.9960; 0.5004 0.7491 0.9996; 0.3345 0.6630 0.2493; 0.4927 0.9174 0.2597; 0.3344 0.4963 0.4963; 0.4941 0.7568 0.4974; 0.3351 0.6620 0.7482; 0.4975 0.9160 0.7443; 0.6645 0.9976 0.9988; 0.8391 0.2480 0.0024; 0.6745 0.1643 0.2527; 0.8386 0.4161 0.2482; 0.6448 0.0011 0.4985; 0.8552 0.2487 0.4985; 0.6770 0.1646 0.7474; 0.8388 0.4150 0.7498; 0.6717 0.5001 0.9989; 0.8356 0.7467 0.9976; 0.6649 0.6671 0.2489; 0.8248 0.9128 0.2441; 0.6751 0.5015 0.4985; 0.8280 0.7424 0.4995; 0.6670 0.6668 0.7483; 0.8334 0.9143 0.7501", "Ce": "0.2299 0.0924 0.5247", "O": "0.9951 0.9968 0.1919; 0.1695 0.2481 0.1876; 0.0127 0.1481 0.4434; 0.1711 0.4181 0.4385; 0.0049 0.9972 0.6831; 0.1815 0.2320 0.6896; 0.0046 0.1627 0.9397; 0.1708 0.4121 0.9286; 0.0057 0.4972 0.1849; 0.1668 0.7479 0.1905; 0.9979 0.6667 0.4390; 0.1473 0.9185 0.4415; 0.0060 0.4951 0.6874; 0.1689 0.7474 0.6876; 0.0020 0.6636 0.9365; 0.1654 0.9134 0.9428; 0.3275 0.9992 0.1899; 0.5146 0.2533 0.1862; 0.3680 0.1805 0.4164; 0.5082 0.4214 0.4375; 0.3278 0.0060 0.6999; 0.5080 0.2481 0.6884; 0.3419 0.1662 0.9556; 0.5051 0.4169 0.9355; 0.3364 0.4972 0.1846; 0.4988 0.7517 0.1883; 0.3319 0.6664 0.4376; 0.4792 0.9226 0.4443; 0.3381 0.4960 0.6869; 0.5000 0.7490 0.6879; 0.3343 0.6645 0.9375; 0.4992 0.9151 0.9346; 0.6593 0.9994 0.1874; 0.8416 0.2474 0.1910; 0.6837 0.1663 0.4414; 0.8391 0.4141 0.4375; 0.6678 0.9982 0.6880; 0.8434 0.2481 0.6876; 0.6746 0.1641 0.9362; 0.8371 0.4136 0.9386; 0.6723 0.5004 0.1873; 0.8341 0.7464 0.1861; 0.6598 0.6663 0.4375; 0.8055 0.9065 0.4326; 0.6739 0.4996 0.6878; 0.8367 0.7483 0.6884; 0.6672 0.6662 0.9371; 0.8337 0.9150 0.9382"}}, "run_times": ["one phase's search with PET-MAD, and its r²SCAN+rVV10 relaxations in our DFT code, 6 runs (95 atoms): 264 to 682 s each on 8 vCPUs (AMD EPYC 9755, Intel Xeon).", "one route's r²SCAN+rVV10 relaxations and elastic bands in our DFT code, with starts and steps from PET-MAD (95 atoms): 684 s on 8 vCPUs (AMD EPYC 9755).", "r²SCAN+rVV10 single points in our DFT code, with a search for lower electronic states and Bader charges (95 atoms): 873 s on 8 vCPUs (AMD EPYC 9755).", "the phases, bands and saddle relaxed again in r²SCAN, in our DFT code, with steps from PET-MAD (95 atoms): 1,660 s on 8 vCPUs (AMD EPYC 9755).", "r²SCAN single points in our DFT code, with a search for lower electronic states (95 atoms): 360 s on 8 vCPUs (AMD EPYC 9755).", "the phases, bands and saddle relaxed again in PBEsol, in our DFT code, with steps from PET-MAD (95 atoms): 1,758 s on 8 vCPUs (AMD EPYC 9755).", "PBEsol single points in our DFT code, with a search for lower electronic states (95 atoms): 266 s on 8 vCPUs (AMD EPYC 9755).", "the phases, bands and saddle relaxed again in LDA, in our DFT code, with steps from PET-MAD (95 atoms): 707 s on 8 vCPUs (AMD EPYC 9755).", "LDA single points in our DFT code, with a search for lower electronic states (95 atoms): 344 s on 8 vCPUs (AMD EPYC 9755).", "HSE06 single points in our DFT code, with a search for lower electronic states (95 atoms): 57 s on one H100."]}